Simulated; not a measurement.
{"formula": "TiCoSn", "space_group": "Pnma", "property": "orbital make-up of the electronic states", "method": {"name": "r²SCAN, with Löwdin's projections of the states", "program": "our DFT code", "known_error": "In our tests on 61 crystals, our DFT code and VASP agreed within 0.05 eV on a centre and 1 point on a share nine times in ten, but another choice of orbitals often changes a share by 10 to 60% of itself, and typically moves a centre by 0.1 eV, or by 0.3 for an early metal's d and 0.7 for a metal's p."}, "notes": ["Our DFT code projects the states on free atoms' orbitals, made orthogonal by Löwdin's method, and our own script averages over energy, so counts and shares are approximate.", "A shell's centre is the mean energy of the middle 80% of its filled states, over all its element's atoms, and its marks are the means around their 10% and 90% points. Its count includes its share of the bonds, so a formally empty shell has one too.", "Energies are from the Fermi level, and states are counted down to −12 eV, or −17 for Ti 3d, Sn 5s and Sn 5p. A shell may have gaps between its marks, so its centre is a mean and needn't be a level. Weight in a distant band can pull a mark far out, and the centre too.", "Densities of states are of both spins, and are converged to about 5%, except beside narrow peaks and in dips. Those at the Fermi level are averaged over about 0.1 eV, so beside a steep edge they take in its tail.", "The rest of the states lies in shells that aren't named, such as most elements' outer s, or in no orbital, as between the atoms. Most metals' empty p shells aren't projected on, so their neighbours' counts and shares take in part of that weight.", "These states are calculated without spin–orbit coupling, which would split Sn 5p.", "The remaining notes are on the crystal's structure and ground state.", "r²SCAN puts the magnetic metals Cr, Fe and Co too low in energy beside many of their compounds, so one that has been made can seem unstable, most of all where that element is among its competing phases.", "r²SCAN can give a metal moments that are too large, or that the real one lacks, and can choose the wrong order."], "caution": "The crystal's structure or ground state is in some doubt; see the notes after the results.", "values": {"filled_shells": {"Ti 3d": {"electrons_per_atom": 3.0, "centre_eV": -1.92, "lower_mark_eV": -4.8, "upper_mark_eV": -0.5}, "Co 3d": {"electrons_per_atom": 7.9, "centre_eV": -2.39, "lower_mark_eV": -3.9, "upper_mark_eV": -1.0}, "Sn 5s": {"electrons_per_atom": 1.4, "centre_eV": -8.38, "lower_mark_eV": -9.8, "upper_mark_eV": -4.6}, "Sn 5p": {"electrons_per_atom": 3.2, "centre_eV": -3.41, "lower_mark_eV": -5.6, "upper_mark_eV": -1.2}}, "states_at_the_fermi_level_per_eV_per_atom": 0.48, "mean_states_per_eV_per_atom_in_ranges_from_the_fermi_level": {"−1.5 to 0 eV": 0.77, "−0.3 to 0 eV": 0.34, "0 to 0.3 eV": 0.64, "0 to 1.5 eV": 1.21}, "shares_at_the_fermi_level_percent": {"Ti 3d": 49, "Co 3d": 37, "Sn 5p": 9, "the rest": 4}, "states_at_the_fermi_level_per_eV_per_atom_of_its_element": {"Ti 3d": 0.71, "Co 3d": 0.53, "Sn 5s": 0.006, "Sn 5p": 0.13}}, "structure": {"cell": {"a": 6.384, "b": 4.248, "c": 7.348}, "sites": [["Ti", "4c", 0.0001, 0.25, 0.2499], ["Co", "4c", 0.1372, 0.25, 0.5721], ["Sn", "4c", 0.233, 0.25, 0.9121]], "relaxed_in": "r²SCAN", "starting_structure": "a guess, made by putting other elements into a known structure and scaling its cell"}, "ground_state": {"method": "r²SCAN", "program": "our DFT code", "energy_above_hull_meV_per_atom": 122, "magnetic_order": "antiferromagnetic"}, "notes_on_the_results": {"notes": ["Within 1.5 eV of the Fermi level the density of states, per eV and atom and averaged over about 0.1 eV, is highest (2.25) at +1.30 eV. Within 1.5 eV of the Fermi level it is lowest (0.31) at −0.15 eV.", "The remaining notes are on the crystal's structure and ground state.", "The crystal's relaxation moved far from the starting structure.", "Another structure of this formula, one from the Materials Project in space group F-43m, lies 33 meV per atom below the crystal."]}, "run_times": {"this_property": ["Our DFT code, r²SCAN single point with density of states (12 atoms, 270 k-points, 1,584-point k-mesh for the density of states, spin-polarised): 1.8 min on 16 vCPUs (AMD EPYC)."]}}